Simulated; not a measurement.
{"formula": "Zr3Mn2In", "space_group": "P4/mmm", "property": "electric field gradients and quadrupole couplings", "method": {"name": "r²SCAN", "program": "dft", "known_error": "In our tests on 74 crystals, none a known magnet or with a U, 83 quadrupole couplings lay typically 10% from the measured ones, but small ones can be far off, and in four salts with nearly degenerate d orbitals Fe's Mössbauer splittings were mostly 1.6 to 3 times too large."}, "notes": ["The gradients are for atoms at rest. Vzz is the tensor's principal value of largest size. A coupling is the size of eQVzz/h, for the isotope's tabulated quadrupole moment Q (Stone, IAEA, INDC(NDS)-0833, 2021). A site's number counts its element's sites in the structure's order.", "Spin–orbit coupling is left out, which can move the gradients at and beside In. In our tests it moved some heavy elements' by next to nothing, and Bi's in Bi₂Se₃ by over half.", "The gradients are those of the magnetic state, whose order, uneven filling of the orbitals or slight distortion can give a site a gradient or an asymmetry that the structure's symmetry forbids. Where it makes a site's atoms differ, the largest is given. An NQR line leaves out the hyperfine field of that order, which would split it.", "The remaining notes are on the crystal's structure and ground state.", "r²SCAN can give a metal moments that are too large, or that the real one lacks, and can choose the wrong order.", "r²SCAN's large moments on Mn made several metals' volumes over 5% too large in our tests."], "caution": "Some of these results are doubtful; see the notes after them.", "structure": {"cell": {"a": 3.12, "c": 12.388}, "sites": [["Zr", "1a", 0, 0, 0], ["Zr", "2g", 0, 0, 0.3161], ["Mn", "2h", 0.5, 0.5, 0.1599], ["In", "1d", 0.5, 0.5, 0.5]], "relaxed_in": "r²SCAN", "starting_structure": "a guess, made by putting other elements into a known structure and scaling its cell"}, "values": {"sites": {"Zr1": {"Vzz_1e21_V_per_m2": -2.74, "asymmetry": 0.0, "isotope": "91Zr", "quadrupole_coupling_size_MHz": 11.6, "highest_NQR_line_MHz": 3.49}, "Zr2": {"Vzz_1e21_V_per_m2": 1.66, "asymmetry": 0.0, "isotope": "91Zr", "quadrupole_coupling_size_MHz": 7.07, "highest_NQR_line_MHz": 2.12}, "Mn": {"Vzz_1e21_V_per_m2": -1.51, "asymmetry": 0.0, "isotope": "55Mn", "quadrupole_coupling_size_MHz": 12.0, "highest_NQR_line_MHz": 3.6}, "In": {"Vzz_1e21_V_per_m2": -11.2, "asymmetry": 0.0, "Vzz_axis": "along c", "isotope": "115In", "quadrupole_coupling_size_MHz": 210, "highest_NQR_line_MHz": 34.9}}}, "ground_state": {"method": "r²SCAN", "program": "dft", "energy_above_hull_meV_per_atom": 106, "magnetic_order": "antiferromagnetic"}, "notes_on_the_results": {"notes": ["By Löwdin's projections, In's p orbital along the axis of Vzz holds 0.96 electrons, and the two across it 0.75 each on average. These counts move charge from anions to cations, so they compare only between sites with like neighbours, and to about 0.03 electron. In our tests such counts followed large changes of a gradient, but not always those of about 10%.", "At Zr1, Zr2 and Mn, a coarser mesh of k-points may change the gradient by up to a quarter, or by 0.04 × 10²¹ V/m² where it is small.", "The remaining notes are on the crystal's structure and ground state.", "The crystal's relaxation moved far from the starting structure."]}, "run_times": {"this_property": ["r²SCAN single point with electric field gradients, 2 runs (12 atoms, spin-polarised): 18 s (484 k-points) and 32 s (800 k-points) on 16 vCPUs (AMD EPYC).", "r²SCAN single point (12 atoms, 392 k-points, spin-polarised): 25 s on 16 vCPUs (AMD EPYC).", "Together these used 20 vCPU-minutes."]}}